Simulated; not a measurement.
{"formula": "MgIn4Bi2", "space_group": "Cmmm", "property": "orbital make-up of the electronic states", "method": {"name": "r²SCAN+rVV10, with Löwdin's projections of the states", "program": "our DFT code", "known_error": "In our tests on 61 crystals, our DFT code and VASP agreed within 0.05 eV on a centre and 1 point on a share nine times in ten, but another choice of orbitals often changes a share by 10 to 60% of itself, and typically moves a centre by 0.1 eV, or by 0.3 for an early metal's d and 0.7 for a metal's p."}, "notes": ["Our DFT code projects the states on free atoms' orbitals, made orthogonal by Löwdin's method, and our own script averages over energy, so counts and shares are approximate.", "A shell's centre is the mean energy of the middle 80% of its filled states, over all its element's atoms, and its marks are the means around their 10% and 90% points. Its count includes its share of the bonds, so a formally empty shell has one too.", "Energies are from the Fermi level, and states are counted down to −17 eV. A shell may have gaps between its marks, so its centre is a mean and needn't be a level. Weight in a distant band can pull a mark far out, and the centre too.", "Densities of states are of both spins, and are converged to about 5%, except beside narrow peaks and in dips. Those at the Fermi level are averaged over about 0.1 eV, so beside a steep edge they take in its tail.", "The rest of the states lies in shells that aren't named, such as most elements' outer s, or in no orbital, as between the atoms. Most metals' empty p shells aren't projected on, so their neighbours' counts and shares take in part of that weight.", "These states are calculated without spin–orbit coupling, which would split Bi 6p and In 5p."], "values": {"filled_shells": {"In 5s": {"electrons_per_atom": 1.3, "centre_eV": -4.9, "lower_mark_eV": -8.1, "upper_mark_eV": -0.9}, "In 5p": {"electrons_per_atom": 1.9, "centre_eV": null, "lower_mark_eV": null, "upper_mark_eV": -0.7}, "Bi 6s": {"electrons_per_atom": 1.8, "centre_eV": -10.67, "lower_mark_eV": -11.8, "upper_mark_eV": -4.6}, "Bi 6p": {"electrons_per_atom": 3.3, "centre_eV": -2.59, "lower_mark_eV": -6.1, "upper_mark_eV": -0.5}}, "states_at_the_fermi_level_per_eV_per_atom": 0.47, "mean_states_per_eV_per_atom_in_ranges_from_the_fermi_level": {"−1.5 to 0 eV": 0.48, "−0.3 to 0 eV": 0.49, "0 to 0.3 eV": 0.41, "0 to 1.5 eV": 0.4}, "shares_at_the_fermi_level_percent": {"Bi 6p": 39, "In 5p": 29, "In 5s": 23, "Bi 6s": 2, "the rest": 6}, "states_at_the_fermi_level_per_eV_per_atom_of_its_element": {"In 5s": 0.19, "In 5p": 0.24, "Bi 6s": 0.035, "Bi 6p": 0.65}}, "structure": {"cell": {"a": 8.726, "b": 10.257, "c": 4.383}, "sites": [["Mg", "2a", 0, 0, 0], ["In", "4e", 0.25, 0.25, 0], ["In", "4j", 0, 0.2693, 0.5], ["Bi", "4h", 0.2499, 0, 0.5]], "relaxed_in": "r²SCAN+rVV10", "starting_structure": "a calculated one from the Alexandria database"}, "ground_state": {"method": "r²SCAN+rVV10", "program": "our DFT code", "energy_above_hull_meV_per_atom": 85, "magnetic_order": "none"}, "notes_on_the_results": {"notes": ["Part of In 5p lies far down, among the s bands, which pull its lower mark down to −9.5 eV, and can pull its centre too, which comes out at −3.50 eV, so neither is given as a value.", "Within 1.5 eV of the Fermi level the density of states, per eV and atom and averaged over about 0.1 eV, is highest (0.51) at −1.45 eV. Within 1.5 eV of the Fermi level it is lowest (0.36) at +0.65 eV."]}, "run_times": {"this_property": ["Our DFT code, r²SCAN+rVV10 single point with density of states (7 atoms, 288 k-points, 1,500-point k-mesh for the density of states): 16 s on 16 vCPUs (AMD EPYC)."]}}